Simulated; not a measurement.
{"formula": "CrMnNi4Sn2", "space_group": "R-3m", "property": "Mössbauer parameters", "of": {"nucleus": "119Sn"}, "method": {"name": "r²SCAN", "program": "dft", "known_error": "In our tests its isomer shifts missed 27 measured ones by 0.12 mm/s on average, and its splittings were typically a quarter off, and too large for tin(II)."}, "notes": ["The parameters are for atoms at rest. Velocities are for the γ ray of 23.87 keV. The splitting has the sign of eQVzz, for the excited level's tabulated quadrupole moment Q of −132 mb (Stone, IAEA, INDC(NDS)-0833, 2021).", "The hyperfine field rests on the calculated magnetic order, leaves out its orbital and dipolar parts, and isn't given as a value. At Sb in Pd₂MnSb it was 15% too large (Phys. Rev. C 13, OSTI 7362589).", "The isomer shift is against CaSnO₃ or SnO₂, from the density at the nucleus by a straight line that is fitted to the measured shifts of 27 sites. How well it ranks similar crystals hasn't been tested.", "Spin–orbit coupling is left out, which can move the gradients at and beside Sn. In our tests it moved some heavy elements' by next to nothing, and Bi's in Bi₂Se₃ by over half.", "The gradients are those of the magnetic state, whose order, uneven filling of the orbitals or slight distortion can give a site a gradient or an asymmetry that the structure's symmetry forbids.", "The remaining notes are on the crystal's structure and ground state.", "r²SCAN puts the magnetic metals Cr, Fe and Co too low in energy beside many of their compounds, so one that has been made can seem unstable, most of all where that element is among its competing phases.", "r²SCAN can give a metal moments that are too large, or that the real one lacks, and can choose the wrong order."], "structure": {"cell": {"a": 4.257, "c": 20.892}, "sites": [["Cr", "3a", 0, 0, 0], ["Mn", "3b", 0, 0, 0.5], ["Ni", "6c", 0, 0, 0.1275], ["Ni", "6c", 0, 0, 0.3771], ["Sn", "6c", 0, 0, 0.252]], "relaxed_in": "r²SCAN", "starting_structure": "a calculated one from the Alexandria database"}, "values": {"sites": {"Sn": {"isomer_shift_mm_per_s": 1.25, "quadrupole_splitting_mm_per_s": -0.01, "Vzz_1e21_V_per_m2": 0.146, "asymmetry": 0, "Vzz_axis": "along c (towards a neighbouring Ni)", "contact_hyperfine_field_T": null}}}, "ground_state": {"method": "r²SCAN", "program": "dft", "energy_above_hull_meV_per_atom": 47, "magnetic_order": "ferromagnetic"}, "notes_on_the_results": {"notes": ["At Sn the calculation gives a contact hyperfine field of +8.2 T, counted as positive along the crystal's net spin moment.", "By Löwdin's projections, Sn's valence shell holds 1.40 s and 3.36 p electrons, of which the p orbital along the axis of Vzz holds 1.12 electrons, and the two across it 1.12 each on average. These counts move charge from anions to cations, so they compare only between sites with like neighbours, and to about 0.03 electron. In our tests an imbalance of under 0.2 electron followed the gradient poorly. In a few test crystals an s electron was worth about +3.6 mm/s of shift, and a p electron −0.4."]}, "run_times": {"this_property": ["r²SCAN single point with electric field gradients, 2 runs (8 atoms, spin-polarised): 73 s (1,728 k-points) and 2.1 min (4,000 k-points) on 16 vCPUs (Intel Xeon).", "r²SCAN single point (8 atoms, 864 k-points, spin-polarised): 99 s on 4 vCPUs (Intel Xeon).", "Together these used 60 vCPU-minutes."]}}